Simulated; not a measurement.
{"formula": "TiPt3", "space_group": "Pm-3m", "property": "core-level shift in X-ray photoemission", "of": {"line": "Ti 2p", "reference": "titanium, in space group 194"}, "method": {"name": "r²SCAN without spin–orbit coupling, with a core electron lifted to the Fermi level on one atom in a supercell of 32 atoms, and the valence electrons relaxed (ΔSCF). Our own script subtracts the reference crystal's result", "program": "VASP 6.6.1", "known_error": "In our tests on 43 lines of metals it missed the measured shifts by 0.3 eV on average, and Pd's and Pt's in intermetallics were about 0.6 too high."}, "notes": ["A positive shift is a higher binding energy than the reference's. The initial-state part is from the level's depth in the ground state, and the screening part is positive where the hole is screened less well than in the reference. Satellites, vibrations and surfaces are left out.", "The level's depth is from the crystal's own cell, and the screening part from two runs of the supercell with the same settings, with the hole and without. There the hole's atom is a species of its own, and the others may have softer PAW files.", "The reference was calculated at its measured structure."], "structure": {"cell": {"a": 3.921}, "sites": [["Ti", "1a", 0, 0, 0], ["Pt", "3c", 0, 0.5, 0.5]], "relaxed_in": "r²SCAN", "starting_structure": "a measured one from the Crystallography Open Database"}, "values": {"binding_energy_from_the_fermi_level_eV": 455.31, "binding_energy_shift_eV": 1.51, "initial_state_part_eV": 1.77, "screening_part_eV": -0.25, "counted_from": "the Fermi level", "reference_counted_from": "the Fermi level"}, "ground_state": {"method": "r²SCAN", "program": "our DFT code", "energy_above_hull_meV_per_atom": 0, "magnetic_order": "none"}, "run_times": {"this_property": ["VASP, r²SCAN ground state with its core levels, 2 runs: 37 s (2 atoms, 6,776 k-points) and 44 s (4 atoms, 3,456 k-points) on 16 vCPUs (AMD EPYC).", "VASP, r²SCAN ΔSCF core-level binding energy from a ground state and a core-hole run, 2 runs: 8.3 min (36 atoms, 4×4×4 k-mesh) and 8.9 min (32 atoms, 54 k-points) on 16 vCPUs (AMD EPYC).", "Together these used 5.0 vCPU-hours.", "Its runs, timed or not, include those on its reference."]}}